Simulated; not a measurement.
{"formula": "Na2Nb4O7(SeO3)4", "space_group": "P-1", "property": "refractive index and optical absorption", "method": {"name": "r²SCAN by independent particles, moved to HSE06's gap, without excitons, local fields, phonons or spin–orbit coupling", "program": "dft", "known_error": "In our tests on 54 crystals with direct gaps over 1.2 eV, it missed the refractive index measured below the gap by 3% on average, while Abbe numbers were about a quarter too high, and absorption near the edge was often only half the measured."}, "notes": ["The onsets share the error of HSE06's gap. In our tests on 25 oxides of early transition metals to which it gave 2 to 4 eV, HSE06 missed the measured gap, mostly an edge of absorption, by 0.4 eV on average, and was usually too wide.", "Coordinates of k are in the reciprocal axes of the conventional cell.", "The remaining notes are on the crystal's structure and ground state.", "The gap in r²SCAN is typically 20 to 30% too narrow, by our tests."], "values": {"refractive_index_at_long_wavelengths": 1.99, "electronic_permittivity": 3.98, "refractive_index_at_589_nm": 2.05, "refractive_index_at_589_nm_by_polarisation": {"at 25° from b": 2.0, "at 38° from a": 2.07, "at 37° from c": 2.08}, "birefringence_at_long_wavelengths": 0.073, "birefringence_at_589_nm": 0.08, "abbe_number": 23, "onset_of_direct_absorption_at_1_per_μm_eV": 4.17, "onset_above_band_gap_eV": 0.33, "onset_of_direct_absorption_at_10_per_μm_eV": 4.66, "direct_absorption_at_589_nm_per_μm": 0, "efficiency_of_an_ideal_solar_cell_0.5_μm_thick_by_direct_absorption_percent": 0.0}, "structure": {"cell": {"a": 3.944, "b": 10.198, "c": 10.942, "alpha": 106.09, "beta": 90.04, "gamma": 97.76}, "sites": [["Na", "2i", 0.2726, 0.4367, 0.3612], ["Nb", "2i", 0.0688, 0.054, 0.1816], ["Nb", "2i", 0.1613, 0.3137, 0.7956], ["Se", "2i", 0.157, 0.6758, 0.9159], ["Se", "2i", 0.216, 0.7821, 0.5141], ["O", "1a", 0, 0, 0], ["O", "2i", 0.042, 0.1282, 0.7997], ["O", "2i", 0.0646, 0.1501, 0.3738], ["O", "2i", 0.1042, 0.262, 0.1714], ["O", "2i", 0.101, 0.276, 0.6095], ["O", "2i", 0.1442, 0.3781, 0.9882], ["O", "2i", 0.189, 0.5256, 0.8029], ["O", "2i", 0.259, 0.6336, 0.542], ["O", "2i", 0.3781, 0.6746, 0.206], ["O", "2i", 0.4683, 0.9276, 0.8072]], "relaxed_in": "r²SCAN", "starting_structure": "a calculated one from the Materials Project"}, "ground_state": {"method": "r²SCAN", "program": "dft", "energy_above_hull_meV_per_atom": 0, "magnetic_order": "none"}, "notes_on_the_results": {"notes": ["Every transition is moved up by 0.96 eV, which makes the least direct gap 4.00 eV, as in HSE06. The band gap in HSE06 is 3.85 eV, and without phonons nothing is absorbed between the two.", "The transition across r²SCAN's least direct gap, at the zone-boundary point k = (0.5, 0, −0.5), is weak: its Kane energy 2|p|²/m is 0.04 eV, as a mean over polarisations. The first transition at that point whose mean Kane energy is 1 eV or more lies 2.40 eV higher.", "Some polarisation reaches 1 per μm at 4.04 eV, and at 4.62 eV all of them do, a spread of 0.58 eV. The first polarisation lies at 42° from b and the last nearly perpendicular to the bc plane, 52° apart. In between, the strongest absorption falls back to 1.1 per μm, at 4.12 eV.", "Up to 11 eV, the mean ε₂, smoothed, has a peak of 4.9 at 6.7 eV."]}, "run_times": {"this_property": ["HSE06 single point with band energies (29 atoms, 24 k-points, bands at 6 k-points): 42 s on 16 vCPUs (AMD EPYC).", "r²SCAN single point with independent-particle optics, 2 runs (29 atoms, 48 k-points): 26 s (1 k-point for the optics, 66 empty bands) and 8.2 min (109 empty bands) on 16 vCPUs (AMD EPYC).", "Together these used 2.5 vCPU-hours."]}}